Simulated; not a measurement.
{"formula": "V2Ni6Rh", "space_group": "C2/m", "property": "orbital make-up of the electronic states", "method": {"name": "r²SCAN, with Löwdin's projections of the states", "program": "our DFT code", "known_error": "In our tests on 61 crystals, our DFT code and VASP agreed within 0.05 eV on a centre and 1 point on a share nine times in ten, but another choice of orbitals often changes a share by 10 to 60% of itself, and typically moves a centre by 0.1 eV, or by 0.3 for an early metal's d and 0.7 for a metal's p."}, "notes": ["Our DFT code projects the states on free atoms' orbitals, made orthogonal by Löwdin's method, and our own script averages over energy, so counts and shares are approximate.", "A shell's centre is the mean energy of the middle 80% of its filled states, over all its element's atoms, and its marks are the means around their 10% and 90% points. Its count includes its share of the bonds, so a formally empty shell has one too.", "Energies are from the Fermi level, and states are counted down to −12 eV, or −17 for V 3d. A shell may have gaps between its marks, so its centre is a mean and needn't be a level. Weight in a distant band can pull a mark far out, and the centre too.", "Densities of states are of both spins, and are converged to about 5%, except beside narrow peaks and in dips. Those at the Fermi level are averaged over about 0.1 eV, so beside a steep edge they take in its tail.", "The rest of the states lies in shells that aren't named, such as most elements' outer s, or in no orbital, as between the atoms. Most metals' empty p shells aren't projected on, so their neighbours' counts and shares take in part of that weight."], "values": {"filled_shells": {"V 3d": {"electrons_per_atom": 3.9, "centre_eV": -2.48, "lower_mark_eV": -4.8, "upper_mark_eV": -0.5}, "Ni 3d": {"electrons_per_atom": 8.8, "centre_eV": -2.06, "lower_mark_eV": -3.9, "upper_mark_eV": -0.5}, "Rh 4d": {"electrons_per_atom": 8.3, "centre_eV": -3.45, "lower_mark_eV": -5.2, "upper_mark_eV": -0.8}}, "states_at_the_fermi_level_per_eV_per_atom": 1.0, "mean_states_per_eV_per_atom_in_ranges_from_the_fermi_level": {"−1.5 to 0 eV": 1.76, "−0.3 to 0 eV": 1.48, "0 to 0.3 eV": 0.73, "0 to 1.5 eV": 1.06}, "shares_at_the_fermi_level_percent": {"Ni 3d": 59, "V 3d": 21, "Rh 4d": 10, "the rest": 10}, "states_at_the_fermi_level_per_eV_per_atom_of_its_element": {"V 3d": 0.95, "Ni 3d": 0.88, "Rh 4d": 0.86}}, "structure": {"cell": {"a": 8.088, "b": 3.51, "c": 7.574, "beta": 109.89}, "sites": [["V", "4i", 0.3266, 0, 0.7685], ["Ni", "4i", 0.0002, 0, 0.3368], ["Ni", "4i", 0.3324, 0, 0.1145], ["Ni", "4i", 0.334, 0, 0.4466], ["Rh", "2a", 0, 0, 0]], "relaxed_in": "r²SCAN", "starting_structure": "a calculated one from the Alexandria database"}, "ground_state": {"method": "r²SCAN", "program": "our DFT code", "energy_above_hull_meV_per_atom": 34, "magnetic_order": "none"}, "notes_on_the_results": {"notes": ["Within 1.5 eV of the Fermi level the density of states, per eV and atom and averaged over about 0.1 eV, is highest (2.33) at −1.15 eV. Within 1.5 eV of the Fermi level it is lowest (0.56) at +0.35 eV."]}, "run_times": {"this_property": ["Our DFT code, r²SCAN single point with density of states (9 atoms, 12×12×12 k-mesh, 21×21×21 k-mesh for the density of states): 1.9 min on 16 vCPUs (AMD EPYC)."]}}